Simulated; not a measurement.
{"formula": "CsMgAcF6", "space_group": "Imma", "property": "effective masses", "method": {"name": "r²SCAN without spin–orbit coupling or phonons, as the bare bands' conductivity masses, averaged over each edge's carriers at 300 K", "program": "The DFT code and BoltzTraP2 26.3.1"}, "notes": ["A carrier's mass is the harmonic mean over directions.", "The distance to the next band is the least at one k-point, among the states within 0.1 eV of the edge.", "Spin–orbit coupling on its heavy atoms can change the masses markedly.", "Coordinates of k are in the reciprocal axes of the conventional cell.", "The remaining notes are on the crystal's structure and ground state.", "The gap of a halide in r²SCAN is typically 25 to 35% too narrow, by our tests."], "caution": "Some of these results are doubtful; see the notes after them.", "values": {"electron_mass_mₑ": 0.51, "electron_masses_by_direction_mₑ": {"along a": 0.48, "along b": 0.52, "along c": 0.53}, "electron_density_of_states_mass_mₑ": 0.5, "effective_density_of_conduction_states_at_300_K_per_cm3": 9e+18, "conduction_bottom_at": "Γ", "distance_to_the_next_conduction_band_eV": 1.17, "hole_mass_mₑ": 12, "hole_masses_by_direction_mₑ": {"along c": 9.2, "along a": 11, "along b": 21}, "hole_density_of_states_mass_mₑ": 15, "effective_density_of_valence_states_at_300_K_per_cm3": 1.5e+21, "valence_top_at": "near k = (0, 0.54, 0)", "distance_to_the_next_valence_band_eV": 0.0}, "structure": {"cell": {"a": 7.559, "b": 8.336, "c": 10.303}, "sites": [["Cs", "4e", 0, 0.25, 0.5835], ["Mg", "4c", 0.25, 0.25, 0.25], ["Ac", "4a", 0, 0, 0], ["F", "4e", 0, 0.25, 0.1813], ["F", "4e", 0, 0.25, 0.8771], ["F", "16j", 0.2267, 0.079, 0.3825]], "relaxed_in": "r²SCAN", "starting_structure": "a calculated one from the Alexandria database"}, "ground_state": {"method": "r²SCAN", "program": "dft", "energy_above_hull_meV_per_atom": 77, "magnetic_order": "none"}, "notes_on_the_results": {"on_the_method": {"known_error": "We have no test on bands as narrow as its holes', whose masses depend strongly on the functional, and whose real carriers often hop as small polarons, while in our tests the electrons' masses of 12 semiconductors were 8% off HSE06's."}}, "run_times": {"this_property": ["r²SCAN single point with band energies, 5 runs (18 atoms, 3×3×3 k-mesh): from 15 s (bands at 38 k-points) to 60 s (bands at 320 k-points) on 16 vCPUs (Intel Xeon), summing to 3.0 min.", "r²SCAN single point with band energies (18 atoms, 3×3×3 k-mesh, bands at 1 k-point): 25 s on 4 vCPUs (Intel Xeon).", "BoltzTraP2, band interpolation and Boltzmann transport (18 atoms, 11 bands, 216 irreducible k-points): 6 s on 4 vCPUs (AMD EPYC).", "Together these used 50 vCPU-minutes."]}}